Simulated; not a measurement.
{"formula": "ZrAu2", "space_group": "I4/mmm", "property": "relaxed structure and ground state", "method": {"name": "BEEF-vdW", "program": "VASP 6.6.1", "in_general": "The crystal is relaxed with density functional theory in VASP, a plane-wave PAW code, using BEEF-vdW, a nonlocal van der Waals functional that was trained on molecules, solids and surfaces, with spin. DFT starts from a learned potential's guess (PET-MAD or PET-OMat) where that lies near the starting structure, and from the starting structure too where the guess goes far. A few collinear magnetic orders are tried wherever a moment survives, and the relaxation keeps the starting symmetry unless such an order lowers it. All this is at 0 K, for perfectly ordered crystals, without zero-point energy, spin–orbit coupling or a Hubbard U. VASP gives the energies, forces and stresses, and our own optimiser moves the atoms and the cell, with the stress corrected for the finite cutoff."}, "values": {"volume_Å3_per_atom": 19.48, "density_g_per_cm3": 13.79, "formation_energy_eV_per_atom": -0.53, "band_gap_eV": 0.0, "magnetic_order": "ferromagnetic", "net_spin_moment_μB_per_formula_unit": 0.21, "largest_atomic_spin_moment_μB": 0.12}, "structure": {"cell": {"a": 3.614, "c": 8.948}, "sites": [["Zr", "2a", 0, 0, 0], ["Au", "4e", 0, 0, 0.3327]], "relaxed_in": "BEEF-vdW", "starting_structure": "a calculated one from the Materials Project", "before_relaxation": {"space_group": "I4/mmm", "cell": {"a": 3.57, "c": 8.831}, "sites": [["Zr", "2a", 0, 0, 0], ["Au", "4e", 0, 0, 0.3317]]}}, "notes_on_the_results": {"notes": ["Relaxed ZrAu₂: space group I4/mmm, 3 atoms in the primitive cell, 19.48 Å³ per atom, 13.79 g/cm³", "Neighbours: Zr has 10 Au (8 at 2.96 and 2 at 2.98 Å) and 4 Zr at 3.61 Å. Au has 5 Au (4 at 2.95 and 1 at 2.99 Å) and 5 Zr (4 at 2.96 and 1 at 2.98 Å).", "Formation energy: −0.530 eV per atom, from hcp Zr (space group P6_3/mmc) and fcc Au (space group Fm-3m).", "Magnetism: undecided, since no order with opposed spins was tried. The results here are for parallel spins, which make it ferromagnetic, with a net moment of 0.21 μB per formula unit (μ₀M = 0.041 T). The moments within atomic spheres, whose radii are about 0.4 of each atom's shortest bond and so grow with it, are Zr 0.12 μB. DFT often gives a metal weak moments that the real one lacks, so these may not be real.", "This is the lowest state found from two collinear starts. On the structure relaxed from parallel spins, rougher runs with fewer k-points give the states these energies in meV per Zr: parallel, 0; no moments, +3.4. With each relaxed and with the full k-points, the best other state lies 2.0 meV per Zr higher.", "Band gap (BEEF-vdW): none, so it is a metal. The density of states at the Fermi level, averaged over about 0.1 eV, is 0.53 per eV per atom. Its spin polarisation is 5%, in favour of the majority spin."]}, "run_times": {"this_calculation": ["VASP, BEEF-vdW single point, 3 runs (3 atoms, light settings): from 15 s (400 k-points) to 57 s (400 k-points, spin-polarised) on 16 vCPUs, summing to 90 s.", "The learned potential PET-OMat, finite-difference Hessian to precondition DFT's relaxation, 3 runs (3 atoms): 8 to 9 s each on 4 vCPUs (AMD EPYC), summing to 26 s.", "VASP, BEEF-vdW relaxation, 3 runs (3 atoms, 3 steps): from 87 s (400 k-points, spin-polarised) to 7.8 min (1,944 k-points, spin-polarised) on 16 vCPUs, summing to 13 min.", "VASP, BEEF-vdW single point with band energies (3 atoms, 1,944 k-points, bands at 184 k-points, spin-polarised): 2.9 min on 16 vCPUs (Intel Xeon).", "Together these used 4.6 vCPU-hours."]}}